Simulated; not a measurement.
{"formula": "MgZn2S3", "space_group": "Imm2", "property": "spin–orbit splittings at the band edges", "method": {"name": "r²SCAN with spin–orbit coupling", "program": "dft", "known_error": "In our tests on 11 semiconductors with no atom heavier than tellurium, r²SCAN's split-off energies were typically 5% under the measured ones (in Carrier and Wei, arXiv:cond-mat/0403409), while its gaps are usually too narrow, and its spin splittings have had only one test against measurement (Sakano et al., arXiv:1205.3005)."}, "notes": ["The bands, and so the gap, were made self-consistent with spin–orbit coupling, with no atom moved.", "The remaining notes are on the crystal's structure and ground state.", "The gap in r²SCAN is typically 20 to 30% too narrow, by our tests."], "structure": {"cell": {"a": 3.869, "b": 11.629, "c": 5.489}, "sites": [["Mg", "2a", 0, 0, 0], ["Zn", "4d", 0, 0.3316, 0.001], ["S", "2b", 0, 0.5, 0.2335], ["S", "4d", 0, 0.1716, 0.2585]], "relaxed_in": "r²SCAN", "starting_structure": "a calculated one from the Alexandria database"}, "values": {"r²SCAN_gap_without_the_coupling_eV": 3.1, "r²SCAN_gap_with_the_coupling_eV": 3.08, "valence_top_at": "Γ", "conduction_bottom_at": "Γ", "valence_split_off_energy_eV": 0.061, "valence_spin_splitting_meV": 0, "valence_spin_splitting_coefficient_α_eV_Å": "under 0.05", "conduction_spin_splitting_meV": 0, "conduction_spin_splitting_coefficient_α_eV_Å": "under 0.05"}, "ground_state": {"method": "r²SCAN", "program": "dft", "energy_above_hull_meV_per_atom": 21, "magnetic_order": "none"}, "notes_on_the_results": {"notes": ["Without the coupling, the valence edge at Γ has three levels within 22 meV. With it, the second pair of levels there lies 12 meV lower than the first, and the third 69 meV lower. That fits one threefold level which the crystal field has split, with a split-off energy of 61 meV, though the levels' orbitals weren't examined.", "Without the coupling, the conduction edge isn't a threefold level that lies clear of the other bands, so it gets no split-off energy.", "Spins at the valence edge: the band's two branches lie within 1 meV of each other. Near Γ they have no splitting that is linear in k, or one with a coefficient under 0.05 eV Å.", "Spins at the conduction edge: the band's two branches lie within 1 meV of each other. Near Γ they have no splitting that is linear in k, or one with a coefficient under 0.05 eV Å."]}, "run_times": {"this_property": ["r²SCAN+SOC single point with band energies (6 atoms, 72 k-points, with a search for the band edges): 36 s on 16 vCPUs (AMD EPYC)."]}}